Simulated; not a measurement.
{"formula": "Lu5Ru2O12", "space_group": "C2/m", "property": "electric field gradients and quadrupole couplings", "method": {"name": "r²SCAN", "program": "dft", "known_error": "In our tests on 74 crystals, none a known magnet or with a U, 83 quadrupole couplings lay typically 10% from the measured ones, but small ones can be far off, and in four salts with nearly degenerate d orbitals Fe's Mössbauer splittings were mostly 1.6 to 3 times too large."}, "notes": ["The gradients are for atoms at rest. Vzz is the tensor's principal value of largest size. A coupling is the size of eQVzz/h, for the isotope's tabulated quadrupole moment Q (Stone, IAEA, INDC(NDS)-0833, 2021). A site's number counts its element's sites in the structure's order.", "Spin–orbit coupling is left out, which can move the gradients at and beside Lu. In our tests it moved some heavy elements' by next to nothing, and Bi's in Bi₂Se₃ by over half.", "The gradients are those of the magnetic state, whose order, uneven filling of the orbitals or slight distortion can give a site a gradient or an asymmetry that the structure's symmetry forbids. Where it makes a site's atoms differ, the largest is given. An NQR line leaves out the hyperfine field of that order, which would split it.", "The remaining notes are on the crystal's structure and ground state.", "r²SCAN can choose the wrong magnetic order, or give one to a crystal that really has none."], "caution": "The crystal's structure or ground state is in some doubt; see the notes after the results.", "structure": {"cell": {"a": 12.175, "b": 5.56, "c": 7.276, "beta": 107.69}, "sites": [["Lu", "2a", 0, 0, 0], ["Lu", "4i", 0.3015, 0, 0.1411], ["Lu", "4i", 0.3128, 0, 0.6732], ["Ru", "4h", 0, 0.2207, 0.5], ["O", "4i", 0.0018, 0, 0.2952], ["O", "4i", 0.4988, 0, 0.3203], ["O", "8j", 0.1524, 0.252, 0.072], ["O", "8j", 0.1669, 0.2515, 0.5865]], "relaxed_in": "r²SCAN", "starting_structure": "a guess, made by putting other elements into another crystal's structure, and relaxing or resizing it with learned potentials"}, "values": {"sites": {"Lu1": {"Vzz_1e21_V_per_m2": 18.8, "asymmetry": 0.72, "isotope": "175Lu", "quadrupole_coupling_size_MHz": 1587, "highest_NQR_line_MHz": 321}, "Lu2": {"Vzz_1e21_V_per_m2": 6.34, "asymmetry": 0.6, "isotope": "175Lu", "quadrupole_coupling_size_MHz": 535, "highest_NQR_line_MHz": 110}, "Lu3": {"Vzz_1e21_V_per_m2": -9.14, "asymmetry": 0.06, "isotope": "175Lu", "quadrupole_coupling_size_MHz": 771, "highest_NQR_line_MHz": 165}, "Ru": {"Vzz_1e21_V_per_m2": -17.6, "asymmetry": 0.66, "isotope": "101Ru", "quadrupole_coupling_size_MHz": 196, "highest_NQR_line_MHz": 54.9}, "O1": {"Vzz_1e21_V_per_m2": -12.3, "asymmetry": 0.5, "Vzz_axis": "at 90° to its shortest bond (to Ru)", "isotope": "17O", "quadrupole_coupling_size_MHz": 7.58, "highest_NQR_line_MHz": 2.18}, "O2": {"Vzz_1e21_V_per_m2": -7.26, "asymmetry": 0.54, "Vzz_axis": "at 90° to its shortest bond (to Ru)", "isotope": "17O", "quadrupole_coupling_size_MHz": 4.49, "highest_NQR_line_MHz": 1.28}, "O3": {"Vzz_1e21_V_per_m2": -1.63, "asymmetry": 0.37, "Vzz_axis": "at 33° to its shortest bond (to Lu)", "isotope": "17O", "quadrupole_coupling_size_MHz": 1.01, "highest_NQR_line_MHz": 0.295}, "O4": {"Vzz_1e21_V_per_m2": 5.28, "asymmetry": 0.76, "Vzz_axis": "towards a neighbouring Ru", "isotope": "17O", "quadrupole_coupling_size_MHz": 3.27, "highest_NQR_line_MHz": 0.899}}}, "ground_state": {"method": "r²SCAN", "program": "dft", "energy_above_hull_meV_per_atom": 0, "magnetic_order": "antiferromagnetic"}, "notes_on_the_results": {"notes": ["By Löwdin's projections, O1's p orbital along the axis of Vzz holds 1.81 electrons, and the two across it 1.52 each on average; O2's p orbital along the axis of Vzz holds 1.75 electrons, and the two across it 1.59 each on average; O4's p orbital along the axis of Vzz holds 1.56 electrons, and the two across it 1.69 each on average. These counts move charge from anions to cations, so they compare only between sites with like neighbours, and to about 0.03 electron. In our tests such counts followed large changes of a gradient, but not always those of about 10%.", "The remaining notes are on the crystal's structure and ground state.", "Without a U, the gap in r²SCAN of a compound with moments on an open d shell can be several times too narrow.", "The ground state leaves out spin–orbit coupling, which is strong on Ru, and can change or remove the moments, and with them the order and any gap."]}, "run_times": {"this_property": ["r²SCAN single point with electric field gradients (38 atoms, 120 k-points, spin-polarised): 79 s on 16 vCPUs (AMD EPYC).", "r²SCAN single point (38 atoms, 120 k-points, spin-polarised): 2.3 min on 16 vCPUs (AMD EPYC).", "Together these used 58 vCPU-minutes."]}}